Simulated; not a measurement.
{"formula": "SrPdZn2Ge", "space_group": "Imm2", "property": "relaxed structure and formation energy", "method": {"name": "r²SCAN", "program": "dft", "known_error": "On alloys and other crystals with few anions or none in our tests, it missed measured formation enthalpies by 0.05 eV per atom and volumes by 1.5% on average. Its competing phases and elements may have used any of our builds. Put on one zero, their energies agreed within 0.13 meV per atom in nine of ten, but about one magnetic run in fifty ended in another state."}, "notes": ["A learned potential took the relaxation's first steps, and DFT finished it. No distortion of lower symmetry was looked for, except any that an order of spins or orbitals brings, so the crystal may be unstable against one.", "The hull is built from a list of measured and predicted phases of these elements, in the same method. Most of those were relaxed by a learned potential and then loosely by DFT, which in a few left the potential's cell as it was.", "In our tests the cohesive energies of 22 transition metals missed by 0.4 eV per atom on average, and a compound carries its elements' errors in proportion.", "The states at the Fermi level are averaged over about 0.1 eV.", "A label such as Zn1 counts that element's sites, in the structure's order.", "Our list of phases has no other structure of this formula, so none was compared."], "values": {"formation_energy_eV_per_atom": -0.502, "energy_above_hull_meV_per_atom": 114, "cohesive_energy_eV_per_atom": 3.05, "band_gap_eV": 0.0, "states_at_fermi_level_per_eV_per_atom": 0.4, "unenhanced_sommerfeld_coefficient_mJ_per_K2_per_mol_of_atoms": 0.94, "density_g_per_cm3": 6.63, "volume_Å3_per_atom": 19.9, "magnetic_order": "none", "dimensions_of_bonding": 3, "is_polar": true, "nearest_neighbours_Å": {"Pd–Ge": 2.52, "Zn–Ge": 2.53, "Zn–Zn": 2.56, "Sr–Pd": 3.28}, "neighbours": {"Sr": "4 Pd (2 at 3.28 and 2 at 3.46 Å), 8 Zn (2 at 3.35 and 6 at 3.39 Å) and 4 Ge at 3.38 Å [1 more Ge at 3.80 Å]", "Pd": "2 Ge at 2.52 Å, 6 Zn (2 at 2.57 and 4 at 3.13 Å) and 4 Sr (2 at 3.28 and 2 at 3.46 Å)", "Zn1": "2 Zn at 2.56 Å, 1 Ge at 2.57 Å, 2 Pd at 2.57 Å and 4 Sr at 3.39 Å", "Zn2": "2 Ge at 2.53 Å, 2 Zn at 2.56 Å, 4 Pd at 3.13 Å and 4 Sr (2 at 3.35 and 2 at 3.39 Å)", "Ge": "2 Pd at 2.52 Å, 3 Zn (2 at 2.53 and 1 at 2.57 Å) and 4 Sr at 3.38 Å [1 more Sr at 3.80 Å]"}, "lowest_mixture_of_other_formulas": [{"formula": "SrZnGe", "space_group": "P6_3/mmc", "share_of_atoms": 0.6, "formation_energy_eV_per_atom": -0.63, "structure_is_by_analogy": true}, {"formula": "PdZn", "space_group": "P4/mmm", "share_of_atoms": 0.4, "formation_energy_eV_per_atom": -0.596, "structure_is_from": "the Materials Project"}], "energy_above_that_mixture_meV_per_atom": 114}, "structure": {"cell": {"a": 4.378, "b": 4.478, "c": 10.152}, "sites": [["Sr", "2a", 0, 0, 0], ["Pd", "2b", 0, 0.5, 0.2596], ["Zn", "2a", 0, 0, 0.6273], ["Zn", "2b", 0, 0.5, 0.7498], ["Ge", "2a", 0, 0, 0.3744]], "relaxed_in": "r²SCAN", "before_relaxation": {"source": "a calculated one from the Alexandria database", "space_group": "Imm2", "cell": {"a": 4.411, "b": 4.497, "c": 10.32}, "sites": [["Sr", "2a", 0, 0, 0], ["Pd", "2b", 0, 0.5, 0.2603], ["Zn", "2a", 0, 0, 0.6255], ["Zn", "2b", 0, 0.5, 0.7488], ["Ge", "2a", 0, 0, 0.3749]]}}, "notes_on_the_results": {"notes": ["The formation energy is relative to fcc Sr (ferromagnetic in r²SCAN, unlike the real metal; the moments lower that metal by about 8 meV per Sr atom), fcc Pd (ferromagnetic in r²SCAN, unlike the real metal; the moments lower that metal by about 10 meV per Pd atom), hcp Zn and diamond Ge.", "No lower state came from starting with parallel or opposed spins."]}, "run_times": {"relaxation_and_ground_state": ["The learned potential PET-MAD, first guess at the structure, which DFT may not use (5 atoms): 14 s on 4 vCPUs (AMD EPYC).", "r²SCAN single point, 10 runs: from 8 s (5 atoms, 120 k-points, spin-polarised) to 26 s (10 atoms, 160 k-points, spin-polarised, light settings) on 4 vCPUs (Intel Xeon), summing to 2.5 min.", "r²SCAN single point, 3 runs (10 atoms, spin-polarised, light settings): from 11 s (216 k-points) to 18 s (240 k-points) on 16 vCPUs (Intel Xeon), summing to 40 s.", "r²SCAN relaxation (5 atoms, 432 k-points, 6 steps): 17 s on 4 vCPUs (Intel Xeon).", "r²SCAN relaxation (5 atoms, 864 k-points, 5 steps): 12 s on 16 vCPUs (Intel Xeon).", "r²SCAN single point with band energies (5 atoms, 480 k-points, bands at 348 k-points): 31 s on 4 vCPUs (Intel Xeon).", "Together these used 28 vCPU-minutes."]}}